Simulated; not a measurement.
{"subject": "Diffusion of one Y adatom on Co(10-10)", "series": ["Adatoms on Co(10-10), in which the adatom changes", "Y adatoms on metals' hcp (10-10) faces, in which the substrate's metal changes"], "substrate": "The cell has Co₆₄ and one adatom, in 10.06 × 8.18 Å at 90°, and is 23.1 Å high. It was cut from the hcp crystal (a = 2.516 Å in RPBE, and r²SCAN+rVV10's c/a of 1.626), with close-packed rows along x, and its lowest 24 atoms are held. In RPBE the slab's moments of over 0.3 μB are all parallel. The clean slab was relaxed in each semilocal method, also from one random shake, which found nothing lower by over 0.02 eV. No other reconstruction was tried, whatever the real face does.", "method": {"RPBE": "Plane-wave PAW in the DFT code, with a cutoff of 420 eV (the middle of a smooth one), 3 × 4 k-points shifted off Γ, Gaussian smearing of 0.15 eV extrapolated to zero, and a dipole correction. Spin is collinear, with a free moment. Each site and saddle is converged to 0.03 eV/Å on DFT's own forces, and each saddle's DFT curvature along its path is negative or nearly zero, unless a doubt says otherwise. Forces had an SCF tolerance of 1e-6 eV an atom, which is looser than the default. Each energy had the default, and the program's search for lower electronic states. In a magnetic slab that search keeps the order of the slab's moments.", "r²SCAN+rVV10": "Converged in the same way at its own lattice constant (-2.1%), with a cutoff of 510 eV. Its points began at RPBE's, and it had no search of its own for other sites or paths.", "search": "The learned potential PET-OMat-S v1.0.0, corrected to this case's 42 RPBE points, proposed the structures. From 8 unlike places it found 3 sites and traced 4 paths between sites, and 5 exchanges with one surface atom, of which DFT followed the lowest if it came within about 0.6 eV of the hops. Every energy here is DFT's, but which sites a saddle joins, and the stability of each point in other directions, rest on that corrected potential.", "left_out": "The energies have no zero-point or thermal part, and no spin–orbit coupling. The cell is neutral, and the surface has no defects but those named."}, "known_errors": ["Against 87 measured barriers on flat faces, mostly of metals, r²SCAN+rVV10's median error is 26% (0.08 eV), more often too high than too low, which misses our mark of 20%. Between cases that share an adatom or a substrate and differ by over 0.1 eV, it has the right order in 169 of 186 pairs, with a mean error of 47% of the mean difference. The measurements have errors too, and those of different laboratories sometimes differ severalfold. On the 67 that all three have, the median errors are 25% in r²SCAN+rVV10, 26% in PBEsol and 19% in RPBE.", "Against 26 measured adsorption energies of metal atoms, nearly all on metals, r²SCAN+rVV10's median error is 26% (0.53 eV; always guessing the measured median gives 15%), and it binds too strongly in 21. That misses our mark of 10%.", "A harder search from other starts, begun on another potential, was made for 24 random cases of this sort. It changed none of 31 barriers by over 0.03 eV, and 2 more had a value in only one of the searches. Rearranged structures are only met by chance, and it met one over 0.1 eV below the usual search's lowest in 1 of those cases. In one its lowest site was 1.6 eV (20%) higher.", "In 15 random cases on flat metals, two more layers with a finer k-mesh and more vacuum changed barriers by a mean of 0.01 eV (2% of their mean size) and at most 0.03 eV, and adsorption energies by a mean of 0.04 eV (1% or less of their mean size) and at most 0.14 eV. In 1 case the larger cell gave no barrier. In one more the two cells' lowest sites were unlike structures, 2.8 eV apart.", "In 11 random cases on flat metals, a wider cell changed barriers by a mean of 0.01 eV (3% of their mean size) and at most 0.07 eV, and adsorption energies by a mean of 0.04 eV (1% of their mean size) and at most 0.11 eV. In one more the two cells' lowest sites were unlike structures, 1.1 eV apart."], "meanings": "An adsorption energy is from the clean slab and the free atom, and is negative where the atom binds. A barrier for hopping is the highest saddle on the lowest route that was found from the adatom's lowest site to a copy of it, less that site's energy. A structure counts as rearranged, and not as a site, if an atom of the slab has left its place, or if the adatom lies over 2 Å below where it would touch the slab from above (by covalent radii). In an exchange the adatom takes a surface atom's place, and that atom becomes the adatom. Its barrier also counts from the lowest site.", "energies_eV": {"barrier for hopping, in the easiest direction": {"RPBE": 0.038, "r²SCAN+rVV10": 0.054}, "barrier for hopping, in any other direction": {"RPBE": 0.842, "r²SCAN+rVV10": 0.89}, "barrier for exchange with a surface atom": {"RPBE": 1.343, "r²SCAN+rVV10": 1.219}, "adsorption energy": {"RPBE": -4.916, "r²SCAN+rVV10": -5.617}}, "rates_per_second": {"about": "At 25, 100, 250 and 400 °C, for crossing one copy of that saddle from the site that its barrier counts from, by transition-state theory with no tunnelling or recrossing. Every method takes RPBE's prefactors, which treat the adatom alone, on a held slab, as a quantum harmonic oscillator. The prefactors haven't been checked against measurements, and an error of 0.1 eV in a barrier changes a rate 49-fold at 25 °C and 5.6-fold at 400 °C.", "hopping, in the easiest direction": {"prefactor": "8.3e11, 8.3e11, 8.3e11, 8.3e11 (from vibrations of 0.9, 1.8 and 5.0 THz at the site, and 1.9 and 5.1 THz across the saddle)", "RPBE": "1.9e11, 2.5e11, 3.6e11, 4.3e11", "r²SCAN+rVV10": "1.0e11, 1.5e11, 2.5e11, 3.3e11"}, "hopping, in any other direction": {"prefactor": "1.4e12, 1.4e12, 1.4e12, 1.4e12 (from vibrations of 0.9, 1.8 and 5.0 THz at the site, and 1.1 and 5.1 THz across the saddle)", "RPBE": "8.0e-3, 5.8e0, 1.1e4, 6.8e5", "r²SCAN+rVV10": "1.2e-3, 1.3e0, 3.7e3, 3.0e5"}, "exchange with a surface atom": {"prefactor": "8.3e11, 8.3e11, 8.3e11, 8.3e11 (assumed to be that for hopping in the easiest direction, so these rates may be tenfold off or more)", "RPBE": "1.6e-11, 6.0e-7, 9.6e-2, 7.3e1", "r²SCAN+rVV10": "2.1e-9, 2.8e-5, 1.5e0, 6.2e2"}}, "routes_in_RPBE": {"barrier for hopping, in the easiest direction": "The route runs along the close-packed rows. On the corrected potential the route has 1 move, of 2.5 Å, and advances by (2.5, 0.0) Å.", "barrier for hopping, in any other direction": "The route runs across the close-packed rows. On the corrected potential the route has 1 move, of 4.1 Å, and advances by (0.0, 4.1) Å.", "barrier for exchange with a surface atom": "On the corrected potential the Co atom that is pushed out ends 4.6 Å from where the adatom was, across the close-packed rows."}, "sites_and_saddles_in_RPBE": {"lowest site": {"place": "a long bridge, in the trough", "nearest_neighbours_A": "1 Co at 2.64, 2 Co at 2.70, 1 Co at 2.71", "height_over_the_clean_slab's_outermost_atom_A": 1.69, "most_displaced_atom_of_the_slab": "Co, by 0.05 Å", "adatom's_Bader_charge_e": 1.31, "adatom's_Hirshfeld_moment_muB_along_the_top_layer's": -0.42, "change_in_the_work_function_eV": -1.43, "atoms_around_the_adatom_A": "Y 0.00 0.00 0.00; Co 1.20 0.00 -2.35; Co -0.10 2.09 -1.71; Co -0.10 -2.09 -1.71; Co -1.39 0.00 -2.33; Co 2.39 2.02 -1.66; Co 2.39 -2.02 -1.66; Co -2.59 2.02 -1.67; Co -2.59 -2.02 -1.67"}, "saddle of the hop in the easiest direction": {"energy_over_the_lowest_site_eV": 0.038, "place": "a hollow of the trough", "nearest_neighbours_A": "1 Co at 2.46, 1 Co at 2.87, 1 Co at 2.88", "height_over_the_clean_slab's_outermost_atom_A": 1.69, "most_displaced_atom_of_the_slab": "Co, by 0.14 Å", "adatom's_Bader_charge_e": 1.32, "adatom's_Hirshfeld_moment_muB_along_the_top_layer's": -0.49, "change_in_the_work_function_eV": -1.36, "adatom's_rough_share_of_the_motion_along_the_path": 0.97, "atoms_around_the_adatom_A": "Y 0.00 0.00 0.00; Co 0.15 0.00 -2.45; Co -1.11 2.05 -1.68; Co -1.11 -2.05 -1.68; Co 1.38 2.04 -1.67; Co 1.38 -2.05 -1.67; Co -2.35 0.00 -2.26; Co 2.63 0.00 -2.26"}, "saddle of the hop in another direction": {"energy_over_the_lowest_site_eV": 0.842, "place": "a short bridge, on a row", "nearest_neighbours_A": "2 Co at 2.43", "height_over_the_clean_slab's_outermost_atom_A": 1.95, "most_displaced_atom_of_the_slab": "Co, by 0.12 Å", "adatom's_Bader_charge_e": 1.19, "adatom's_Hirshfeld_moment_muB_along_the_top_layer's": -0.46, "change_in_the_work_function_eV": -1.57, "adatom's_rough_share_of_the_motion_along_the_path": 0.96, "atoms_around_the_adatom_A": "Y 0.00 0.00 0.00; Co 1.30 0.00 -2.06; Co -1.30 0.00 -2.06; Co 0.00 -2.05 -2.52; Co 0.00 2.05 -2.52; Co 0.00 0.00 -4.11; Co 2.51 -2.05 -2.55; Co 2.51 2.05 -2.55; Co -2.52 -2.05 -2.55; Co -2.52 2.05 -2.55"}, "saddle of the exchange": {"energy_over_the_lowest_site_eV": 1.343, "nearest_neighbours_A": "2 Co at 2.61, 1 Co at 2.83, 2 Co at 3.09, 1 Co at 3.11", "height_over_the_clean_slab's_outermost_atom_A": 1.46, "most_displaced_atom_of_the_slab": "Co, by 1.77 Å, with its neighbours 2 Co at 2.26, 1 Co at 2.79, 1 Y at 2.83 Å", "adatom's_Bader_charge_e": 1.35, "adatom's_Hirshfeld_moment_muB_along_the_top_layer's": -0.4, "change_in_the_work_function_eV": -1.16, "adatom's_rough_share_of_the_motion_along_the_path": 0.22, "atoms_around_the_adatom_A": "Y 0.00 0.00 0.00; Co 1.31 0.74 -2.13; Co -1.31 0.74 -2.13; Co 0.00 -2.80 -0.42; Co 2.39 -1.38 -1.39; Co -2.39 -1.38 -1.39; Co 0.00 2.77 -1.41; Co 1.24 -1.35 -3.50; Co -1.24 -1.35 -3.50; Co 2.50 2.71 -1.43; Co -2.50 2.71 -1.43"}, "end of the exchange": {"nearest_neighbours_A": "2 Co at 2.72, 1 Co at 2.79, 1 Co at 2.80, 1 Co at 2.93, 1 Co at 3.08, 1 Co at 3.10", "height_over_the_clean_slab's_outermost_atom_A": 0.97, "most_displaced_atom_of_the_slab": "Co, by 2.89 Å, with its neighbours 1 Co at 2.23, 1 Co at 2.31, 1 Co at 2.34, 1 Y at 2.93 Å", "adatom's_Bader_charge_e": 1.43, "adatom's_Hirshfeld_moment_muB_along_the_top_layer's": -0.34, "change_in_the_work_function_eV": -0.96, "atoms_around_the_adatom_A": "Y 0.00 0.00 0.00; Co -1.36 1.70 -1.64; Co 1.36 1.70 -1.64; Co -2.58 -0.36 -1.00; Co 2.59 -0.36 -1.00; Co 0.06 -2.91 0.35; Co -1.28 -2.37 -1.49; Co 1.30 -2.36 -1.52; Co -1.23 -0.36 -3.01; Co 1.23 -0.35 -3.01; Co 0.00 3.52 -1.03; Co 0.00 1.70 -3.75"}}, "clean_surface": {"work_function_eV": {"RPBE": 4.54, "r²SCAN+rVV10": 4.82}, "top_layer's_d_band_centre_from_the_Fermi_level_eV": {"RPBE": {"Co": -1.37}}, "largest_Hirshfeld_moment_of_an_atom_muB": {"RPBE": 1.88, "r²SCAN+rVV10": 1.96}}, "free_atom": {"moment_muB": {"RPBE": 1.0, "r²SCAN+rVV10": 1.0}}, "run_times": ["r²SCAN+rVV10 relaxation of a bulk metal in the DFT code (2 atoms): 14 s on 8 vCPUs (AMD EPYC).", "r²SCAN+rVV10 relaxation of a clean slab (64 atoms): 392 s on 16 vCPUs (AMD EPYC).", "RPBE relaxation of a bulk metal in the DFT code (2 atoms): 13 s on 8 vCPUs (AMD EPYC).", "RPBE relaxation of a clean slab, 2 runs (64 atoms): 38 to 169 s each on 16 vCPUs (AMD EPYC).", "search for sites and paths on the learned potential PET-OMat-S v1.0.0 (65 atoms): 161 s on 8 vCPUs (Intel Xeon).", "RPBE single points that steer the search in the DFT code, 5 runs (65 atoms): 15 to 21 s each on one H100.", "search for sites and paths on the learned potential PET-OMat-S v1.0.0, corrected to the DFT points so far, 4 runs (65 atoms): 206 to 409 s each on 8 vCPUs (AMD EPYC, Intel Xeon).", "RPBE points that settle a minimum, and its search for lower states, in the DFT code, 4 runs (65 atoms): 29 to 56 s each on one H100.", "RPBE points that settle a saddle, and its search for lower states, in the DFT code, 3 runs (65 atoms): 37 to 130 s each on one H100.", "RPBE single point of a clean slab, with the search for lower states, in the DFT code (64 atoms): 175 s on 16 vCPUs (AMD EPYC).", "RPBE states of a free atom in the DFT code (1 atoms): 20 s on 8 vCPUs (AMD EPYC).", "RPBE single points for the adatom's vibrations in the DFT code, 3 runs (65 atoms): 23 to 25 s each on one H100.", "r²SCAN+rVV10 single point of a clean slab, with the search for lower states, in the DFT code (64 atoms): 408 s on 16 vCPUs (AMD EPYC).", "r²SCAN+rVV10 states of a free atom in the DFT code (1 atoms): 197 s on 8 vCPUs (Intel Xeon).", "r²SCAN+rVV10 points that settle a minimum, and its search for lower states, in the DFT code, 2 runs (65 atoms): 56 s each on one H100.", "r²SCAN+rVV10 points that settle a saddle, and its search for lower states, in the DFT code, 3 runs (65 atoms): 72 to 83 s each on one H100."]}